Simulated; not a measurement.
{"formula": "Sr3MnN3", "space_group": "P6_3/m", "property": "a calculation that gave no result", "of": {"calculation": "the vibrations' shifts with pressure"}, "method": {"name": "the vibrations' shifts with pressure, for the crystal as relaxed in r²SCAN", "program": "dft"}, "notes": ["The remaining notes are on the crystal's structure and ground state.", "r²SCAN can give a metal moments that are too large, or that the real one lacks, and can choose the wrong order."], "caution": "Some of these results are doubtful; see the notes after them.", "structure": {"cell": {"a": 7.633, "c": 5.274}, "sites": [["Sr", "6h", 0.3633, 0.0889, 0.25], ["Mn", "2c", "1/3", "2/3", 0.25], ["N", "6h", 0.1203, 0.6942, 0.25]], "relaxed_in": "r²SCAN", "starting_structure": "a calculated one from the Materials Project"}, "ground_state": {"method": "r²SCAN", "program": "dft", "energy_above_hull_meV_per_atom": 0, "magnetic_order": "ferromagnetic"}, "notes_on_the_results": {"notes": ["No shifts with pressure are given, since the cell's shape doesn't follow smoothly.", "The remaining notes are on the crystal's structure and ground state.", "Learned potentials relaxed some other structures of this formula and put them higher, and DFT didn't calculate them, so one may still be lower.", "Without a U, r²SCAN may turn an insulating nitride with moments into a metal: in our tests HSE06 opened a gap of over 0.3 eV in 12 of 40 such metals."]}, "run_times": {"this_calculation": ["r²SCAN relaxation in a fixed cell, 7 runs (14 atoms, 490 k-points, spin-polarised): from 26 s (3 steps) to 58 s (4 steps) on 16 vCPUs (AMD EPYC), summing to 3.9 min."]}}